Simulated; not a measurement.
{"formula": "La2Co3RuAs4", "space_group": "P-4m2", "property": "magnetic moments under pressure", "method": {"name": "r²SCAN, from cells of slightly less and more volume with the shape and atoms relaxed, at 0 K", "program": "dft", "known_error": "In our tests of r²SCAN on three strongly magnetic metals, the net moment's fall with pressure was within 12% of the measured one in two of them, but three times too small in YFe₂, and in 29 crystals whose d ln m/d ln V was 1 or more, another meta-GGA found no magnetic order in half, and typically differed by a factor of two in the rest."}, "notes": ["The remaining notes are on the crystal's structure and ground state.", "r²SCAN puts the magnetic metals Cr, Fe and Co too low in energy beside many of their compounds, so one that has been made can seem unstable, most of all where that element is among its competing phases.", "r²SCAN can give a metal moments that are too large, or that the real one lacks, and can choose the wrong order."], "values": {"log_moment_slope_with_log_volume": 6.09, "hydrostatic_bulk_modulus_GPa": 133}, "structure": {"cell": {"a": 4.212, "c": 9.582}, "sites": [["La", "2g", 0, 0.5, 0.2587], ["Co", "1a", 0, 0, 0], ["Co", "2g", 0, 0.5, 0.6099], ["Ru", "1b", 0.5, 0.5, 0], ["As", "1c", 0.5, 0.5, 0.5], ["As", "1d", 0, 0, 0.5], ["As", "2g", 0, 0.5, 0.8627]], "relaxed_in": "r²SCAN", "starting_structure": "a calculated one from the Alexandria database"}, "ground_state": {"method": "r²SCAN", "program": "dft", "energy_above_hull_meV_per_atom": 116, "magnetic_order": "antiferromagnetic"}, "notes_on_the_results": {"notes": ["With 2% less and more volume (steps of 0.02 in ln V), and the shape and atoms relaxed, in the same magnetic order, the pressure changes by +2.78 and −2.52 GPa, which is a bulk modulus of 133 GPa. Each 1% of volume changes a by 0.34% and c by 0.32%.", "The integral of the spin density's size, which is 0.14 μB per atom, changes by −12.74% when squeezed and by +11.64% when stretched, so d ln m/d ln V is 6.09."]}, "run_times": {"this_property": ["r²SCAN relaxation in a fixed cell, 6 runs (20 atoms, 280 k-points, spin-polarised): from 3.4 min (2 steps) to 11 min (4 steps) on 16 vCPUs (Intel Xeon), summing to 35 min."]}}